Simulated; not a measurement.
{"formula": "Ni9Cu2Ga", "space_group": "P4/mmm", "property": "magnetic moments under pressure", "method": {"name": "r²SCAN, from cells of slightly less and more volume with the shape and atoms relaxed, at 0 K", "program": "dft", "known_error": "In our tests of r²SCAN on three strongly magnetic metals, the net moment's fall with pressure was within 12% of the measured one in two of them, but three times too small in YFe₂, and in 29 crystals whose d ln m/d ln V was 1 or more, another meta-GGA found no magnetic order in half, and typically differed by a factor of two in the rest."}, "notes": ["The remaining notes are on the crystal's structure and ground state.", "r²SCAN can give a metal moments that are too large, or that the real one lacks, and can choose the wrong order."], "structure": {"cell": {"a": 3.514, "c": 10.516}, "sites": [["Ni", "1a", 0, 0, 0], ["Ni", "2e", 0, 0.5, 0.5], ["Ni", "2g", 0, 0, 0.3344], ["Ni", "4i", 0, 0.5, 0.1691], ["Cu", "2h", 0.5, 0.5, 0.3351], ["Ga", "1c", 0.5, 0.5, 0]], "relaxed_in": "r²SCAN", "starting_structure": "a calculated one from the Alexandria database"}, "values": {"log_moment_slope_with_log_volume": 1.12, "hydrostatic_bulk_modulus_GPa": 204}, "ground_state": {"method": "r²SCAN", "program": "dft", "energy_above_hull_meV_per_atom": 42, "magnetic_order": "ferromagnetic"}, "notes_on_the_results": {"notes": ["With 2% less and more volume (steps of 0.02 in ln V), and the shape and atoms relaxed, in the same magnetic order, the pressure changes by +4.29 and −3.89 GPa, which is a bulk modulus of 204 GPa. Each 1% of volume changes a by 0.34% and c by 0.32%.", "The integral of the spin density's size, which is 0.48 μB per atom, changes by −2.24% when squeezed and by +2.22% when stretched, so d ln m/d ln V is 1.12. The net moment changes by −0.086 and +0.085 μB per formula unit."]}, "run_times": {"this_property": ["r²SCAN relaxation in a fixed cell, 7 runs (12 atoms, 726 k-points, spin-polarised): from 26 s (1 step) to 50 s (3 steps) on 16 vCPUs (Intel Xeon), summing to 4.1 min."]}}